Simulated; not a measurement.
{"formula": "CuAu3", "space_group": "Pm-3m", "property": "lattice thermal conductivity", "of": {"temperature_K": 600}, "method": {"name": "the phonons' Boltzmann equation with three-phonon, four-phonon and isotope scattering but none by electrons, and wave-like tunnelling between branches, on forces from r²SCAN", "program": "The DFT code, phono3py 4.13 and FourPhonon 1.3, with our own scripts for the force constants", "known_error": "In our tests near 300 K, some in PBEsol, crystals that were too anharmonic for this method or had imaginary modes came out at 0.3 to 4 times the measured value."}, "notes": ["In r²SCAN the crystal has no gap, or one of under 0.1 eV. Heat that electrons carry, which is most of a good metal's, is left out, and so is their scattering of phonons. In our test, InAs, InSb and black phosphorus, whose calculated gaps are under 0.1 eV, came within 13% of their measured conductivities. Cu, TiC and θ-TaN came within 15% of the lattice's part in published calculations that have that scattering, but W was 4 times as high. Al was about 2 to 3.5 times as high as published even without it.", "The supercells' electrons are smeared by 0.2 eV, which weakens any anomaly that comes from the Fermi surface.", "Wavevectors q are in the reciprocal axes of the conventional cell.", "The values leave out spin–orbit coupling.", "The remaining notes are on the crystal's structure and ground state.", "A real form can lie above another if it is made at high pressure or temperature. DFT can also misrank two forms, as r²SCAN puts rutile above anatase, and hcp Co above bcc."], "caution": "Some of these results are doubtful; see the notes after them.", "structure": {"cell": {"a": 4.01}, "sites": [["Cu", "1a", 0, 0, 0], ["Au", "3c", 0, 0.5, 0.5]], "relaxed_in": "r²SCAN", "starting_structure": "a measured one from the Crystallography Open Database"}, "values": {"conductivity_W_per_m_K": null}, "ground_state": {"method": "r²SCAN", "program": "dft", "energy_above_hull_meV_per_atom": 13, "magnetic_order": "none"}, "notes_on_the_results": {"notes": ["The conductivity isn't settled at 600 K, since in displacements as large as thermal motion's the cubic forces are 33.0% of the harmonic ones, and we trust this perturbation theory only up to 30%. The fitted force constants give no imaginary phonon.", "Its phonons' widths are on average 21.7% of their frequencies, counting none as over 100%, where we trust this perturbation theory only up to 8%. The solution itself came to 0.65 W/(m K), as a mean over directions. That and the figures below may be far off, and count as no values. In our tests, crystals that were too anharmonic mostly came out at 0.4 to 0.9 times their measured conductivities, but CuI at 4 times. The force constants were fitted to the forces in 72 randomly displaced supercells, without the long-range forces of Born charges, which need a gap.", "The heat capacity is 2.56 MJ/(m³ K). In displacements as large as classical thermal motion's, the cubic forces are 33% of the harmonic ones. The strongest bonds set that figure, which says little of a loosely held atom. Over all the modes, most of which carry little heat, the phonons' widths are on average 21.7% of their frequencies. Four-phonon collisions make 26% of the scattering of those that carry the heat.", "Half of the heat is carried by phonons below 41 cm⁻¹, and nine tenths below 107, in a spectrum that reaches 182. Half is carried by free paths of over 2.4 nm, in modes that hold 1.5% of the heat capacity. Half is carried by phonons that are faster than 1.5 km/s, and half by those that live longer than 1.3 ps. These medians follow whichever modes still carry the heat, so more scattering can raise them.", "By frequency, in steps of 20 cm⁻¹ from zero, the shares of the heat are 26, 22, 23, 10, 7, 6 and 3%, with 3% above 140. By branch, counted from the lowest at each wavevector, the first 6 carry 20, 20, 38, 3, 1 and 5%, and the other 6 together 13%.", "These are the 8 modes with the largest shares of the heat on this mesh of 3,375 wavevectors, each with its number of equivalent wavevectors, its frequency, speed and lifetime, and their joint share: branch 3 at q = (1/15, 0, 0), ×6, 18 cm⁻¹, 3.2 km/s, 23 ps, 10.4%; branch 3 at q = (1/15, 1/15, 0), ×12, 26 cm⁻¹, 3.3 km/s, 5.7 ps, 4.8%; branch 3 at q = (2/15, 1/15, 0), ×24, 41 cm⁻¹, 3.2 km/s, 2.6 ps, 3.1%; branch 3 at q = (2/15, 1/15, 1/15), ×24, 45 cm⁻¹, 3.2 km/s, 2.0 ps, 2.4%; branch 3 at q = (1/15, 1/15, 1/15), ×8, 33 cm⁻¹, 3.4 km/s, 3.9 ps, 2.0%; branch 1 at q = (1/15, 0, 0), ×6, 9 cm⁻¹, 1.6 km/s, 18 ps, 1.9%; branch 2 at q = (1/15, 0, 0), ×6, 9 cm⁻¹, 1.6 km/s, 18 ps, 1.9%; branch 1 at q = (2/15, 1/15, 0), ×24, 16 cm⁻¹, 1.5 km/s, 6.8 ps, 1.9%. The modes nearest Γ also stand for the longer waves that the mesh misses, so their shares, and those of the lowest frequencies, depend on the mesh. The four-phonon rates are sampled at random, so the lifetime and share of a mode that is scattered mostly that way can be far off.", "It would be 26% higher without four-phonon scattering, the same with one isotope of each element, and the same by relaxation times. Tunnelling between modes gives 28% of it, or 0.18 W/(m K), which is left out of the shares of the heat above. Tunnelling isn't calculated again for any figure in grains, with one isotope or without four-phonon scattering. Our own correction for the longest sound waves, which phono3py's mesh samples poorly, gives 7% of the conductivity. In grains of 100 nm, whose walls scatter every phonon, it is 0.61 W/(m K), or 94% as much.", "At 600 K its phonons are strongly damped. Heat then also shifts their frequencies, which is left out, and can change the value by a third or more.", "A separate calculation of its harmonic spectrum, by frozen waves, found no imaginary mode at its own wavevectors.", "The remaining notes are on the crystal's structure and ground state.", "Another structure of this formula, one from Alexandria in space group P4/mmm, lies 10 meV per atom below the crystal."]}, "run_times": {"this_property": ["Drawing of randomly displaced supercells: 1 s on 4 vCPUs (AMD EPYC).", "r²SCAN single point, 74 runs: from 10 s (16 atoms, 75 k-points) to 1.8 min (32 atoms, 80 k-points) on 16 vCPUs, summing to 40 min.", "r²SCAN single point, 2 runs (16 atoms, 4×4×4 k-mesh): 81 to 84 s each on 4 vCPUs (AMD EPYC).", "phono3py and FourPhonon, phonon Boltzmann transport with three-phonon scattering and randomly sampled four-phonon processes, after a fit of force constants to given forces (4 atoms, 3,375 three-phonon q-points): 83 s on 16 vCPUs (Intel Xeon).", "Together these used 11 vCPU-hours."]}}